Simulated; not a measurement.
{"material": "SrTiO₃/BaTiO₃ on KTaO₃(001)", "family": "junctions of perovskite oxides", "design": {"substrate": "KTaO3", "face": "001", "first": "SrTiO3", "second": "BaTiO3"}, "junction": "SrTiO₃/BaTiO₃ on KTaO₃(001)", "structure": "perovskite", "substrate": "KTaO₃", "face": "(001)", "method": {"program": "dft", "version": "0.2.0 for most permittivities and relaxations of superlattices", "settings": "PAW at 520 eV. Each layer is relaxed in r²SCAN as a strained bulk crystal. Its band edges are those of a dielectric-dependent hybrid, which is PBE0 with its share of exact exchange set once to the inverse of the layer's electronic permittivity in r²SCAN. r²SCAN adds the shifts from a finer k-mesh and from spin–orbit coupling. The potentials at the atoms of an r²SCAN superlattice line up the two layers, whose middles are held while the interfaces relax, and the barriers are the mean of its two interfaces'."}, "check_against_measurements": {"summary": "The barrier for holes was compared with five measured junctions (Schafranek et al., 2011; Treske et al., 2015; Baniecki et al., 2017; Kim et al., 2019; Hoffmann et al., 2026), which are too few for a verdict. Two of the five are photoemission values that their authors think 0.3 and 0.4 eV too small, and two more junctions were left out since laboratories disagree. Its mean error was 0.58 eV in a value, more than the measured values' mean size of 0.34 eV, and 0.43 eV in a change between two junctions, which beats predicting no change (0.73 eV) only through one of the five. Two barriers calculated as 1.1 eV were measured as 0.16 and 0.30 eV, and one calculated as −0.54 eV as 0.15 eV. HSE06, which hadn't been chosen beforehand, did better on the same five, with 0.37 eV in a value and 0.16 eV in a change. The barrier for electrons did worse than predicting no change, with a mean error of 1.2 eV on six junctions, whose values were derived from valence offsets and gaps, or from tunnelling fits that their authors call underestimates (Kim et al., 2017 and 2019; Cho et al., 2021). Alloys and the gaps are unchecked.", "properties": {"barrier for holes": {"bar": "missed, with too few cases, an error in a change of 0.43 eV, against a bar of 0.35 and 0.73 for predicting no change, and an error in a value of 0.58 eV, against a bar of 0.17", "least_change_taken_as_resolved": "0.75 eV"}}, "failed": {"barrier for electrons": "an error in a change of 0.83 eV, against a bar of 0.13 and 0.27 for predicting no change"}}, "warnings": "An alloy is one small ordered cell, the interfaces are undoped, and the atoms don't vibrate. Whether a layer could be grown, or would relax its strain, separate or take another structure, is untested. Each bulk layer keeps a centre of inversion, so a ferroelectric is calculated unpolarised. The superlattice's free planes can polarise. In five junctions with a titanate, barring their moves in the plane changed the r²SCAN line-up by up to 0.05 eV. Relaxed in the DFT code's r²SCAN, eleven alloys' lattice constants lay from 0.1% below to 0.8% above the interpolated ones, so an alloy's strains can be out by that much. Two B cations in equal amounts are in rock-salt order, whose gap may be far from a random alloy's. The layers share an AO plane at one interface and a BO₂ plane at the other, and the barriers are the mean of the two. Those planes leave no charge even where the cations' valences differ, so any electron gas is left out.", "definitions": "The barrier for electrons is the second layer's conduction edge less the first's, and that for holes is the first's valence edge less the second's. Of the four methods, the last is the result, and the only one that the check against measurements speaks of. The substrate only sets the lattice in the plane. Strain is positive under tension, against a lattice that in an alloy is interpolated linearly between calculated ones.", "barriers_from_the_first_layer_into_the_second_eV": {"r²SCAN": {"electrons": -0.089, "holes": 0.035}, "HSE06": {"electrons": -0.142, "holes": 0.056}, "dielectric-dependent hybrid": {"electrons": -0.157, "holes": -0.006}, "that hybrid with spin–orbit coupling": {"electrons": -0.165, "holes": -0.01}}, "calculated_alignment": "between straddling and staggered, as one barrier is under 0.1 eV", "layers": [{"material": "SrTiO₃", "is_an_ordered_model_of_an_alloy": false, "strains_along_the_cell_vectors_in_the_plane_percent": [2.15, 2.15], "principal_strains_in_the_plane_percent": [2.15, 2.15], "strain_along_the_growth_percent": -1.34, "mean_bonds_A": {"Ti–O": 1.976}, "mean_B_O_B_angles_degrees": {"in the plane": 174.3, "across the plane": 171.3}, "electronic_permittivity_r2scan": 5.69, "share_of_exact_exchange": 0.176, "orbitals_of_the_edges_r2scan": {"valence": {"O 2p": 0.998}, "conduction": {"O 2p": 0.008, "Ti 3d": 0.992}}, "gap_eV": {"r²SCAN": 2.226, "HSE06": 3.309, "dielectric-dependent hybrid": 3.376, "that hybrid with spin–orbit coupling": 3.371}, "structure_before_relaxing_A": {"symbols": ["O", "O", "O", "O", "O", "O", "O", "O", "O", "O", "O", "O", "Ti", "Ti", "Ti", "Ti", "Sr", "Sr", "Sr", "Sr"], "cell": [[5.643, 0.0, 0.0], [0.0, 5.643, 0.0], [0.0, 0.0, 7.712735]], "positions": [[1.269675, 1.551825, -0.192821], [4.091175, 1.269675, 0.192821], [1.551825, 4.373325, -0.192821], [4.373325, 4.091175, 0.192821], [0.282146, 0.0, 1.928184], [2.539354, 2.8215, 1.928184], [1.269675, 1.551825, 4.049189], [4.091175, 1.269675, 3.663546], [1.551825, 4.373325, 4.049189], [4.373325, 4.091175, 3.663546], [-0.282146, 0.0, 5.784551], [3.103646, 2.8215, 5.784551], [0.0, 0.0, 0.0], [2.8215, 2.8215, 0.0], [0.0, 0.0, 3.856367], [2.8215, 2.8215, 3.856367], [2.8215, 0.0, 1.928184], [0.0, 2.8215, 1.928184], [2.8215, 0.0, 5.784551], [0.0, 2.8215, 5.784551]]}, "structure_after_relaxing_A": {"symbols": ["O", "O", "O", "O", "O", "O", "O", "O", "O", "O", "O", "O", "Ti", "Ti", "Ti", "Ti", "Sr", "Sr", "Sr", "Sr"], "cell": [[5.643, 0.0, 0.0], [0.0, 5.643, 0.0], [0.0, 0.0, 7.70737]], "positions": [[1.410666, 1.41084, 7.608095], [4.232166, 1.41066, 0.099275], [1.410834, 4.23234, 7.608095], [4.232334, 4.23216, 0.099275], [0.146539, 3e-05, 1.926843], [2.674961, 2.82153, 1.926843], [1.410666, 1.41084, 3.95296], [4.232166, 1.41066, 3.75441], [1.410834, 4.23234, 3.95296], [4.232334, 4.23216, 3.75441], [5.496461, -3e-05, 5.780528], [2.968039, 2.82147, 5.780528], [0.0, 0.0, 0.0], [2.8215, 2.8215, 0.0], [0.0, -0.0, 3.853685], [2.8215, 2.8215, 3.853685], [2.817383, -4.8e-05, 1.926843], [0.004117, 2.821452, 1.926843], [2.825617, 4.8e-05, 5.780528], [-0.004117, 2.821548, 5.780528]]}}, {"material": "BaTiO₃", "is_an_ordered_model_of_an_alloy": false, "strains_along_the_cell_vectors_in_the_plane_percent": [-0.11, -0.11], "principal_strains_in_the_plane_percent": [-0.11, -0.11], "strain_along_the_growth_percent": 0.07, "mean_bonds_A": {"Ti–O": 1.996}, "mean_B_O_B_angles_degrees": {"in the plane": 180.0, "across the plane": 180.0}, "electronic_permittivity_r2scan": 6.04, "share_of_exact_exchange": 0.166, "orbitals_of_the_edges_r2scan": {"valence": {"O 2p": 1.0}, "conduction": {"Ti 3d": 1.0}}, "gap_eV": {"r²SCAN": 2.173, "HSE06": 3.223, "dielectric-dependent hybrid": 3.212, "that hybrid with spin–orbit coupling": 3.197}, "structure_before_relaxing_A": {"symbols": ["O", "O", "O", "O", "O", "O", "O", "O", "O", "O", "O", "O", "Ti", "Ti", "Ti", "Ti", "Ba", "Ba", "Ba", "Ba"], "cell": [[5.643, 0.0, 0.0], [0.0, 5.643, 0.0], [0.0, 0.0, 7.993095]], "positions": [[1.269675, 1.551825, -0.19985], [4.091175, 1.269675, 0.19985], [1.551825, 4.373325, -0.19985], [4.373325, 4.091175, 0.19985], [0.282118, 0.0, 1.998274], [2.539382, 2.8215, 1.998274], [1.269675, 1.551825, 4.196397], [4.091175, 1.269675, 3.796698], [1.551825, 4.373325, 4.196397], [4.373325, 4.091175, 3.796698], [-0.282118, 0.0, 5.994821], [3.103618, 2.8215, 5.994821], [0.0, 0.0, 0.0], [2.8215, 2.8215, 0.0], [0.0, 0.0, 3.996547], [2.8215, 2.8215, 3.996547], [2.8215, 0.0, 1.998274], [0.0, 2.8215, 1.998274], [2.8215, 0.0, 5.994821], [0.0, 2.8215, 5.994821]]}, "structure_after_relaxing_A": {"symbols": ["O", "O", "O", "O", "O", "O", "O", "O", "O", "O", "O", "O", "Ti", "Ti", "Ti", "Ti", "Ba", "Ba", "Ba", "Ba"], "cell": [[5.643, 0.0, 0.0], [0.0, 5.643, 0.0], [0.0, 0.0, 7.993716]], "positions": [[1.410785, 1.410812, 7.993655], [4.232285, 1.410688, 6.1e-05], [1.410715, 4.232312, 7.993655], [4.232215, 4.232188, 6.1e-05], [7.4e-05, 4.6e-05, 1.998429], [2.821426, 2.821546, 1.998429], [1.410785, 1.410812, 3.996919], [4.232285, 1.410688, 3.996797], [1.410715, 4.232312, 3.996919], [4.232215, 4.232188, 3.996797], [5.642926, -4.6e-05, 5.995287], [2.821574, 2.821454, 5.995287], [0.0, 0.0, 0.0], [2.8215, 2.8215, 0.0], [0.0, 0.0, 3.996858], [2.8215, 2.8215, 3.996858], [2.821514, -8e-06, 1.998429], [-1.4e-05, 2.821492, 1.998429], [2.821486, 8e-06, 5.995287], [1.4e-05, 2.821508, 5.995287]]}}], "superlattice": {"thicknesses_A": {"BaTiO₃": 22.0, "SrTiO₃": 25.0}, "atoms_held": [1, 3, 6, 8, 11, 14, 17, 20, 23, 26, 29, 31, 34, 36, 39, 42, 45, 48, 51, 53, 56, 59, 63, 66, 70, 73, 76, 79, 82, 85, 89, 92, 95, 98, 102, 105, 108, 111, 115, 118], "structure_before_relaxing_A": {"symbols": ["O", "O", "O", "O", "O", "O", "O", "O", "O", "O", "O", "O", "O", "O", "O", "O", "O", "O", "O", "O", "O", "O", "O", "O", "O", "O", "O", "O", "O", "O", "O", "O", "O", "Ti", "Ti", "Ti", "Ti", "Ti", "Ti", "Ti", "Ti", "Ti", "Ti", "Ti", "Ba", "Ba", "Ba", "Ba", "Ba", "Ba", "Ba", "Ba", "Ba", "Ba", "Ba", "O", "O", "O", "O", "O", "O", "O", "O", "O", "O", "O", "O", "O", "O", "O", "O", "O", "O", "O", "O", "O", "O", "O", "O", "O", "O", "O", "O", "O", "O", "O", "O", "O", "O", "O", "O", "O", "O", "O", "Ti", "Ti", "Ti", "Ti", "Ti", "Ti", "Ti", "Ti", "Ti", "Ti", "Ti", "Ti", "Ti", "Sr", "Sr", "Sr", "Sr", "Sr", "Sr", "Sr", "Sr", "Sr", "Sr", "Sr", "Sr", "Sr"], "cell": [[5.643, 0.0, 0.0], [0.0, 5.643, 0.0], [0.0, 0.0, 47.031672]], "positions": [[1.410785, 1.410812, 47.031611], [1.410785, 1.410812, 7.993655], [1.410785, 1.410812, 15.987371], [4.232285, 1.410688, 7.993777], [4.232285, 1.410688, 15.987493], [1.410715, 4.232312, 47.031611], [1.410715, 4.232312, 7.993655], [1.410715, 4.232312, 15.987371], [4.232215, 4.232188, 7.993777], [4.232215, 4.232188, 15.987493], [7.4e-05, 4.6e-05, 1.998429], [7.4e-05, 4.6e-05, 9.992145], [7.4e-05, 4.6e-05, 17.985861], [2.821426, 2.821546, 1.998429], [2.821426, 2.821546, 9.992145], [2.821426, 2.821546, 17.985861], [1.410785, 1.410812, 3.996919], [1.410785, 1.410812, 11.990635], [1.410785, 1.410812, 19.984351], [4.232285, 1.410688, 3.996797], [4.232285, 1.410688, 11.990513], [4.232285, 1.410688, 19.984229], [1.410715, 4.232312, 3.996919], [1.410715, 4.232312, 11.990635], [1.410715, 4.232312, 19.984351], [4.232215, 4.232188, 3.996797], [4.232215, 4.232188, 11.990513], [4.232215, 4.232188, 19.984229], [5.642926, 5.642954, 5.995287], [5.642926, 5.642954, 13.989003], [2.821574, 2.821454, 5.995287], [2.821574, 2.821454, 13.989003], [2.821574, 2.821454, 21.982719], [-0.0, -0.0, -0.0], [-0.0, -0.0, 7.993716], [-0.0, -0.0, 15.987432], [2.8215, 2.8215, 7.993716], [2.8215, 2.8215, 15.987432], [-0.0, -0.0, 3.996858], [-0.0, -0.0, 11.990574], [-0.0, -0.0, 19.98429], [2.8215, 2.8215, 3.996858], [2.8215, 2.8215, 11.990574], [2.8215, 2.8215, 19.98429], [2.821514, 5.642992, 1.998429], [2.821514, 5.642992, 9.992145], [2.821514, 5.642992, 17.985861], [5.642986, 2.821492, 1.998429], [5.642986, 2.821492, 9.992145], [5.642986, 2.821492, 17.985861], [2.821486, 8e-06, 5.995287], [2.821486, 8e-06, 13.989003], [1.4e-05, 2.821508, 5.995287], [1.4e-05, 2.821508, 13.989003], [1.4e-05, 2.821508, 21.982719], [1.410666, 1.41084, 23.810286], [1.410666, 1.41084, 31.517656], [1.410666, 1.41084, 39.225026], [4.232166, 1.41066, 24.008836], [4.232166, 1.41066, 31.716206], [4.232166, 1.41066, 39.423576], [4.232166, 1.41066, 0.099275], [1.410834, 4.23234, 23.810286], [1.410834, 4.23234, 31.517656], [1.410834, 4.23234, 39.225026], [4.232334, 4.23216, 24.008836], [4.232334, 4.23216, 31.716206], [4.232334, 4.23216, 39.423576], [4.232334, 4.23216, 0.099275], [0.146539, 3e-05, 25.836404], [0.146539, 3e-05, 33.543774], [0.146539, 3e-05, 41.251144], [2.674961, 2.82153, 25.836404], [2.674961, 2.82153, 33.543774], [2.674961, 2.82153, 41.251144], [1.410666, 1.41084, 27.862521], [1.410666, 1.41084, 35.569891], [1.410666, 1.41084, 43.277261], [4.232166, 1.41066, 27.663971], [4.232166, 1.41066, 35.371341], [4.232166, 1.41066, 43.078711], [1.410834, 4.23234, 27.862521], [1.410834, 4.23234, 35.569891], [1.410834, 4.23234, 43.277261], [4.232334, 4.23216, 27.663971], [4.232334, 4.23216, 35.371341], [4.232334, 4.23216, 43.078711], [5.496461, 5.64297, 21.982719], [5.496461, 5.64297, 29.690089], [5.496461, 5.64297, 37.397459], [5.496461, 5.64297, 45.104829], [2.968039, 2.82147, 29.690089], [2.968039, 2.82147, 37.397459], [2.968039, 2.82147, 45.104829], [-0.0, -0.0, 23.909561], [-0.0, -0.0, 31.616931], [-0.0, -0.0, 39.324301], [2.8215, 2.8215, 23.909561], [2.8215, 2.8215, 31.616931], [2.8215, 2.8215, 39.324301], [2.8215, 2.8215, -0.0], [-0.0, -0.0, 27.763246], [-0.0, -0.0, 35.470616], [-0.0, -0.0, 43.177986], [2.8215, 2.8215, 27.763246], [2.8215, 2.8215, 35.470616], [2.8215, 2.8215, 43.177986], [2.817383, 5.642952, 25.836404], [2.817383, 5.642952, 33.543774], [2.817383, 5.642952, 41.251144], [0.004117, 2.821452, 25.836404], [0.004117, 2.821452, 33.543774], [0.004117, 2.821452, 41.251144], [2.825617, 4.8e-05, 21.982719], [2.825617, 4.8e-05, 29.690089], [2.825617, 4.8e-05, 37.397459], [2.825617, 4.8e-05, 45.104829], [5.638883, 2.821548, 29.690089], [5.638883, 2.821548, 37.397459], [5.638883, 2.821548, 45.104829]]}, "structure_after_relaxing_A": {"symbols": ["O", "O", "O", "O", "O", "O", "O", "O", "O", "O", "O", "O", "O", "O", "O", "O", "O", "O", "O", "O", "O", "O", "O", "O", "O", "O", "O", "O", "O", "O", "O", "O", "O", "Ti", "Ti", "Ti", "Ti", "Ti", "Ti", "Ti", "Ti", "Ti", "Ti", "Ti", "Ba", "Ba", "Ba", "Ba", "Ba", "Ba", "Ba", "Ba", "Ba", "Ba", "Ba", "O", "O", "O", "O", "O", "O", "O", "O", "O", "O", "O", "O", "O", "O", "O", "O", "O", "O", "O", "O", "O", "O", "O", "O", "O", "O", "O", "O", "O", "O", "O", "O", "O", "O", "O", "O", "O", "O", "O", "Ti", "Ti", "Ti", "Ti", "Ti", "Ti", "Ti", "Ti", "Ti", "Ti", "Ti", "Ti", "Ti", "Sr", "Sr", "Sr", "Sr", "Sr", "Sr", "Sr", "Sr", "Sr", "Sr", "Sr", "Sr", "Sr"], "cell": [[5.643, 0.0, 0.0], [0.0, 5.643, 0.0], [0.0, 0.0, 47.031672]], "positions": [[1.410724, 1.410729, 46.976627], [1.410785, 1.410812, 7.993655], [1.410218, 1.411215, 15.987305], [4.232285, 1.410688, 7.993777], [4.233189, 1.411606, 15.989743], [1.410654, 4.232395, 46.976627], [1.410715, 4.232312, 7.993655], [1.410148, 4.231909, 15.987305], [4.232215, 4.232188, 7.993777], [4.233119, 4.23127, 15.989743], [0.011568, 4.6e-05, 2.003639], [7.4e-05, 4.6e-05, 9.992145], [0.003898, 4.6e-05, 17.984061], [2.809842, 2.821546, 2.003606], [2.821426, 2.821546, 9.992145], [2.816837, 2.821546, 17.983649], [1.410699, 1.410853, 3.99917], [1.410785, 1.410812, 11.990635], [1.42144, 1.396942, 20.009547], [4.232204, 1.41066, 3.991876], [4.232285, 1.410688, 11.990513], [4.21909, 1.400674, 19.990316], [1.410629, 4.232271, 3.99917], [1.410715, 4.232312, 11.990635], [1.42137, 4.246182, 20.009547], [4.232134, 4.232216, 3.991876], [4.232215, 4.232188, 11.990513], [4.21902, 4.242202, 19.990316], [5.64156, 5.642954, 5.996837], [5.642926, 5.642954, 13.989003], [2.822868, 2.821454, 5.996833], [2.821574, 2.821454, 13.989003], [2.845645, 2.821454, 21.942855], [-0.004812, 0.0, -0.003263], [0.0, 0.0, 7.993716], [0.000942, 0.0, 15.986934], [2.8215, 2.8215, 7.993716], [2.821628, 2.8215, 15.987234], [0.001055, 0.0, 3.995875], [0.0, 0.0, 11.990574], [0.002843, 0.0, 19.98549], [2.820134, 2.8215, 3.995858], [2.8215, 2.8215, 11.990574], [2.829758, 2.8215, 19.985853], [2.820888, 5.642992, 1.996502], [2.821514, 5.642992, 9.992145], [2.821455, 5.642992, 17.987772], [5.643497, 2.821492, 1.996461], [5.642986, 2.821492, 9.992145], [5.643938, 2.821492, 17.984518], [2.821777, 8e-06, 5.995774], [2.821486, 8e-06, 13.989003], [-0.000458, 2.821508, 5.995794], [1.4e-05, 2.821508, 13.989003], [0.002587, 2.821508, 21.950729], [1.430426, 1.394764, 23.888127], [1.410666, 1.41084, 31.517656], [1.410625, 1.410862, 39.236405], [4.22808, 1.403078, 23.963619], [4.232166, 1.41066, 31.716206], [4.232141, 1.410645, 39.412592], [4.232125, 1.410733, -0.006212], [1.430594, 4.248416, 23.888127], [1.410834, 4.23234, 31.517656], [1.410793, 4.232318, 39.236405], [4.228248, 4.239742, 23.963619], [4.232334, 4.23216, 31.716206], [4.232309, 4.232175, 39.412592], [4.232293, 4.232087, -0.006212], [0.085281, 3e-05, 25.834867], [0.146539, 3e-05, 33.543774], [0.112442, 3e-05, 41.251223], [2.737016, 2.82153, 25.834518], [2.674961, 2.82153, 33.543774], [2.708782, 2.82153, 41.251208], [1.411207, 1.411598, 27.836947], [1.410666, 1.41084, 35.569891], [1.410503, 1.410823, 43.238372], [4.234476, 1.411827, 27.689595], [4.232166, 1.41066, 35.371341], [4.232016, 1.410681, 43.118232], [1.411375, 4.231582, 27.836947], [1.410834, 4.23234, 35.569891], [1.410671, 4.232357, 43.238372], [4.234644, 4.230993, 27.689595], [4.232334, 4.23216, 35.371341], [4.232184, 4.232139, 43.118232], [5.610825, 5.64297, 21.943013], [5.512219, 5.64297, 29.690754], [5.496461, 5.64297, 37.397459], [5.578786, 5.64297, 45.10849], [2.953014, 2.82147, 29.690823], [2.968039, 2.82147, 37.397459], [2.885006, 2.82147, 45.10849], [0.015021, 0.0, 23.909419], [0.0, 0.0, 31.616931], [-0.003989, 0.0, 39.323045], [2.825386, 2.8215, 23.910003], [2.8215, 2.8215, 31.616931], [2.824951, 2.8215, 39.32299], [2.826683, 2.8215, -0.003219], [-0.004229, 0.0, 27.763141], [0.0, 0.0, 35.470616], [0.005574, 0.0, 43.177233], [2.828668, 2.8215, 27.763226], [2.8215, 2.8215, 35.470616], [2.815593, 2.8215, 43.17724], [2.820252, 5.642952, 25.823665], [2.817383, 5.642952, 33.543774], [2.81734, 5.642952, 41.253379], [0.008413, 2.821452, 25.842857], [0.004117, 2.821452, 33.543774], [0.003848, 2.821452, 41.253437], [2.825697, 4.8e-05, 21.940282], [2.823968, 4.8e-05, 29.686204], [2.825617, 4.8e-05, 37.397459], [2.825929, 4.8e-05, 45.107115], [5.641357, 2.821548, 29.688356], [5.638883, 2.821548, 37.397459], [5.638329, 2.821548, 45.107046]]}}, "run_times": ["r²SCAN relaxation of a strained layer in the DFT code, 4 runs (20 atoms): 16 to 62 s each on 16 vCPUs (AMD EPYC, Intel Xeon).", "r²SCAN bands and permittivity of a strained layer in the DFT code, 2 runs (20 atoms): 61 to 62 s each on 16 vCPUs (AMD EPYC).", "r²SCAN, HSE06, dielectric-dependent hybrid and spin–orbit levels of a strained layer in the DFT code, 2 runs (20 atoms): 100 to 120 s each on 16 vCPUs (AMD EPYC).", "r²SCAN relaxation of the superlattice (120 atoms): 448 s on 16 vCPUs (AMD EPYC)."]}